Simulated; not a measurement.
{"formula": "CsLiPbSe2", "space_group": "C2/m", "property": "effective masses", "method": {"name": "r²SCAN+rVV10 without spin–orbit coupling or phonons, as the bare bands' conductivity masses, averaged over each edge's carriers at 300 K", "program": "The DFT code and BoltzTraP2 26.3.1", "known_error": "Without spin–orbit coupling, masses in compounds of Tl, Pb, Bi, Po or At can be far off, and in our tests on two lead chalcogenides were about four times the measured ones or more."}, "notes": ["A carrier's mass is the harmonic mean over directions.", "The distance to the next band is the least at one k-point, among the states within 0.1 eV of the edge.", "Spin–orbit coupling on its heavy atoms can change the masses markedly.", "Coordinates of k are in the reciprocal axes of the conventional cell.", "The remaining notes are on the crystal's structure and ground state.", "Without spin–orbit coupling, the gap in r²SCAN+rVV10 of a compound of Pb, Bi or Po can be far wider than the real one, as it is in PbTe and Bi₂Te₃.", "With spin–orbit coupling a gap in r²SCAN+rVV10 is usually too narrow, so it needn't be nearer the real one than the gap without."], "caution": "The crystal's structure or ground state is in some doubt; see the notes after the results.", "structure": {"cell": {"a": 15.269, "b": 4.474, "c": 9.86, "beta": 90.69}, "sites": [["Cs", "4i", 0.1616, 0, 0.1815], ["Li", "4i", 0.1937, 0, 0.5654], ["Pb", "4i", 0.4468, 0, 0.2874], ["Se", "4i", 0.1515, 0, 0.8194], ["Se", "4i", 0.3624, 0, 0.5313]], "relaxed_in": "r²SCAN+rVV10", "starting_structure": "a calculated one from the Alexandria database"}, "values": {"electron_mass_mₑ": 0.48, "electron_masses_by_direction_mₑ": {"along b": 0.23, "at 27° from [101]": 0.83, "at 3° from [10−1]": 1.2}, "electron_density_of_states_mass_mₑ": 0.59, "effective_density_of_conduction_states_at_300_K_per_cm3": 1.1e+19, "conduction_bottom_at": "zone-boundary point k = (1, 0, 0)", "distance_to_the_next_conduction_band_eV": 0.63, "hole_mass_mₑ": 2.1, "hole_masses_by_direction_mₑ": {"along b": 1.2, "normal to the bc plane": 1.7, "along c": 35}, "hole_density_of_states_mass_mₑ": 5.6, "effective_density_of_valence_states_at_300_K_per_cm3": 3.3e+20, "valence_top_at": "near k = (1, 0.18, 0.01)", "distance_to_the_next_valence_band_eV": 0.16}, "ground_state": {"method": "r²SCAN+rVV10", "program": "dft", "energy_above_hull_meV_per_atom": 28, "magnetic_order": "none"}, "notes_on_the_results": {"notes": ["The valence band comes within 0.02 eV of its top at a point near k = (1, 0.21, −0.5) too.", "The remaining notes are on the crystal's structure and ground state.", "The crystal's strongest bonds, judged by their lengths, formed layers before its relaxation, and now form a three-dimensional network."]}, "run_times": {"this_property": ["r²SCAN+rVV10 single point with band energies, 6 runs (10 atoms, 30 k-points): from 5 s (bands at 50 k-points) to 19 s (bands at 278 k-points) on 16 vCPUs, summing to 75 s.", "r²SCAN+rVV10 single point with band energies (10 atoms, 30 k-points, bands at 1 k-point): 12 s on 4 vCPUs (Intel Xeon).", "BoltzTraP2, band interpolation and Boltzmann transport (10 atoms, 4 bands, 752 irreducible k-points): 18 s on 4 vCPUs (AMD EPYC).", "Together these used 22 vCPU-minutes."]}}